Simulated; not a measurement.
{"formula": "Cd2TeSe", "space_group": "I-42d", "property": "point defect", "of": {"defect": "N on Se's site"}, "method": {"name": "r²SCAN+rVV10 supercell at one k-point, searched from several starting structures in PBEsol, corrected for its size, and set against HSE06's band edges", "program": "VASP 6.6.1, with our DFT code for the band edges and the permittivity, and pydefect 0.10.1 for the correction", "known_error": "Twenty-four acceptors' levels were 0.26 eV from measured ones on average, and mostly too deep; formation energies were 0.5 eV off for Schottky and Frenkel pairs, nearly all in halides, and a like calculation of neutral oxygen vacancies was 0.8 eV off."}, "notes": ["Charges from +3 to −1 were calculated, in a supercell of 48 atoms whose images lie 11.8 Å apart. There, at one mean-value k-point, away from Γ, VASP relaxed 14 defect structures with PBEsol, and then, with r²SCAN+rVV10, the best at each charge that the defect held. A relaxation stops, often at its first step in the second functional, once it is predicted to gain under 4 meV more in the first or 8 meV in the second, and that gain is counted. One that runs out of steps may have up to 50 meV left. The size correction (after Kumagai and Oba) uses a static permittivity of 10.3.", "N₂ is taken as no richer than at 1000 K and 1 bar, and all else is at 0 K.", "Only the nearest neighbours are listed, so longer bonds may be left out.", "The remaining notes are on the crystal's structure and ground state.", "Without spin–orbit coupling, a narrow gap in r²SCAN+rVV10 of a compound of Sb, Te, Hg or Tl can be too wide as well as too narrow.", "With spin–orbit coupling a gap in r²SCAN+rVV10 is usually too narrow, so it needn't be nearer the real one than the gap without."], "caution": "Some of these results are doubtful; see the notes after them.", "structure": {"cell": {"a": 6.308, "c": 12.609}, "sites": [["Cd", "8d", 0.2721, 0.25, 0.125], ["Te", "4a", 0, 0, 0], ["Se", "4b", 0, 0, 0.5]], "relaxed_in": "r²SCAN+rVV10", "starting_structure": "a calculated one from the Alexandria database"}, "values": {"host_band_gap_eV": 1.47, "stable_charges": [0, -1], "transition_levels": [{"charges": "0/-1", "above_valence_band_eV": 0.05, "below_conduction_band_eV": 1.42, "kind": "shallow acceptor"}], "formation_energy_with_fermi_level_at_valence_band_top_eV": {"+1": 4.17, "0": 3.47, "-1": 3.52}, "formation_energy_with_fermi_level_in_mid_gap_eV": 2.79, "growth_for_these_energies": {"favours_the_defect": "most", "chemical_potentials_from_elements_at_0_K_eV": {"N": -1.03, "Se": -1.45}, "in_equilibrium_with": ["the phases into which the crystal would decompose, in its place", "elemental Cd", "N₂ gas at 1000 K and 1 bar", "solid CdTe from the Materials Project"]}}, "ground_state": {"method": "r²SCAN+rVV10", "program": "our DFT code", "energy_above_hull_meV_per_atom": 7, "magnetic_order": "none"}, "notes_on_the_results": {"notes": ["Aligned by the mean electrostatic potential, HSE06's valence-band top lies 0.23 eV below r²SCAN+rVV10's, and its conduction-band bottom 0.21 eV above r²SCAN+rVV10's, whose gap is 1.03 eV with the supercell's settings. These values leave out spin–orbit coupling, which narrows the ground state's gap by 0.19 eV. Unless it is said below, a deep level stays put while those edges move, so its depth changes by that edge's shift.", "The level (0/−1) is shallow: no deeper state of its hole was found by a search that began in PBEsol, and a hydrogen-like model with a calculated band mass of 0.41 free-electron masses binds it by roughly 0.052 eV. No positive state was found to be stable in the gap (though the crossing (+1/−1) lies only 0.32 eV inside the valence band).", "At a charge of −1, it has 4 Cd at 2.18 Å, where Se had 4 Cd at 2.65 Å.", "At a charge of +1 it or the atoms near it can rearrange, but the best such structure that was found misses being stable by 0.70 eV where it comes nearest: it has 1 Se at 1.97 Å and 3 Cd at 2.23 Å, where Se had 4 Cd at 2.65 Å (of which 1 Cd is now 4.75 Å away), and lies 1.3 Å off the site, and one Se atom has moved 1.3 Å towards the defect's site.", "These energies put the crystal 7 meV per atom above its competing phases of other formulas, which is within the functional's error, so it is taken as level with them, which narrows the chemical potentials' range or fixes them.", "With the Fermi level at the valence-band top, the formation energy is 5.09 eV at a charge of +3 and 4.20 eV at +2. By these runs those charges are never stable, and in a larger cell the defect may not keep them."]}, "run_times": {"this_property": ["Our DFT code, r²SCAN single point, 2 runs (8 atoms): 8 s (36 k-points) and 12 s (147 k-points) on 4 vCPUs (AMD EPYC).", "Our DFT code, r²SCAN single point with band energies, 3 runs (8 atoms): from 8 s (75 k-points, bands at 4 k-points) to 13 s (36 k-points, bands at 39 k-points) on 4 vCPUs (AMD EPYC), summing to 30 s.", "Our DFT code, HSE06 single point (8 atoms, 75 k-points): 37 s on 16 vCPUs (AMD EPYC).", "Our DFT code, r²SCAN DFPT Γ-point phonons, permittivity and Born charges with their ground state (8 atoms, 5×5×5 k-mesh, 7×7×7 k-mesh for the density and further k-points of its own for the field's response): 2.1 min on 16 vCPUs (AMD EPYC).", "pydefect, finite-size charge corrections, 15 runs: 2 to 3 s each on 4 vCPUs, summing to 31 s.", "Its runs, timed or not, include those on the perfect crystal, and any on an element, but not those behind its hull of competing phases."]}}